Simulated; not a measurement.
{"formula": "Sr2ScNi3As4", "space_group": "P-4m2", "property": "optical response and colour of a metal", "method": {"name": "r²SCAN", "program": "dft", "known_error": "In our tests on 21 metals, its reflectance near 633 nm missed the measured one by 4 percentage points in the median, but by 19 to 28 in copper, TiN and AuAl₂, and in an earlier test by 38 in VN."}, "notes": ["The spectrum is that of independent particles, without local fields or spin–orbit coupling. The free electrons' damping isn't calculated, but taken as 0.1 eV. The transitions between bands are smeared by 0.1 eV, and their lifetimes, which would smooth peaks and dips, are left out.", "A reflectance is a flat surface's at normal incidence, and the colour is that of its mirror reflection in daylight. They and ε are means over polarisations. The film is free-standing and has that mean ε, and the sunlight is AM1.5G. The sphere is far smaller than the wavelength, and a value for a range is a mean over photon energy. The dip is the lowest clear local minimum from 390 to 750 nm, and its place is only rough.", "The lowest plasmon is taken as the first energy at which ε₁ rises through zero with an ε₂ under 2, or under 5 if that zero is sharp. The strongest peak of energy loss can lie far higher. Over 8 eV ε₁ often grazes zero, so the plasmon can be many eV wide, and another zero could have counted. Its energy hasn't been tested against measurement."], "values": {"unscreened_plasma_energy_of_free_electrons_eV": 2.73, "least_unscreened_plasma_energy_over_polarisations_eV": 1.09, "polarisation_of_plasmon_and_onset": "across c", "lowest_plasmon_eV": 15.2, "interband_onset_eV": null, "reflectance_percent": {"450 nm": 36, "550 nm": 35, "633 nm": 39, "650 nm": 40}, "permittivity_at_633_nm": {"ε1": 4.0, "ε2": 11}, "dip_in_reflectance": {"wavelength_nm": 520, "reflectance_percent": 34}, "interband_ε2": {"0.5 eV": 47, "0.75 eV": 18, "1 eV": 12, "1.25 eV": 9.3, "1.5 eV": 9.0, "2 eV": 10, "3 eV": 9.7, "5 eV": 8.9}, "colour_CIELAB": {"L*": 66, "a*": 3, "b*": 0, "C*": 3}, "sunlight_absorbed_by_an_opaque_piece_percent": 56, "daylight_through_a_10_nm_film_percent": 42, "width_of_hyperbolic_range_eV": 0.0, "absorption_of_a_small_sphere_in_water_um2_per_um3": {"400 to 700 nm": 15, "700 to 1350 nm": 9.7}, "mean_interband_ε2_from_800_to_2500_nm": 16}, "structure": {"cell": {"a": 4.262, "c": 10.336}, "sites": [["Sr", "2g", 0, 0.5, 0.269], ["Sc", "1a", 0, 0, 0], ["Ni", "1b", 0.5, 0.5, 0], ["Ni", "2g", 0, 0.5, 0.605], ["As", "1c", 0.5, 0.5, 0.5], ["As", "1d", 0, 0, 0.5], ["As", "2g", 0, 0.5, 0.8509]], "relaxed_in": "r²SCAN", "starting_structure": "a calculated one from the Alexandria database"}, "ground_state": {"method": "r²SCAN", "program": "dft", "energy_above_hull_meV_per_atom": 93, "magnetic_order": "none"}, "notes_on_the_results": {"notes": ["The free electrons' plasma energy is 2.73 eV (3.3 across c and 1.1 along c). The plasmon is given for light polarised across c, where the crystal conducts best. That polarisation's ε₁ first rises through zero at 1.44 eV, but with an ε₂ of 8.5 that is too damped to count as a plasmon. The lowest zero that is sharp, or has little loss, is the plasmon at 15.20 eV.", "Up to 8 eV, the mean ε₂ of the transitions between bands has a local peak of 12 at 4.2 eV. For light polarised across c, the ε₂ of the transitions between bands is already over 1 at 0.3 eV, the lowest energy that is looked at, so no onset is given. A clear window, in which it stays under 1 just above the plasmon, is looked for only where the plasmon lies under 5 eV.", "Between 0.5 and 5 eV, a small sphere of it in water absorbs with its most prominent peak at 1.34 eV, where its cross-section for each volume is 13 μm² per μm³ and ε is −1.9 + 8.6i for the polarisation that absorbs most. By 5 eV that cross-section has risen further, to 47. The sphere's plasmon needs ε₁ near −3.5 and a small ε₂.", "From 5.96 eV to 6.80 eV, ε₁ is negative for one polarisation and positive for another, and that is the widest of several such stretches. But to count as hyperbolic it has to be larger in size than ε₂ in both, and no such range is 0.05 eV wide. Within that stretch it comes nearest at 6.64 eV, where ε is −1.7 + 5.8i across c and 2.0 + 7.0i along c."]}, "run_times": {"this_property": ["r²SCAN single point with independent-particle optics (10 atoms, 294 k-points, 147-point k-mesh for the optics, 158 bands, k·p interpolation between the k-points): 1.8 min on 4 vCPUs (Intel Xeon)."]}}